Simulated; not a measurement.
{"fragment": "Al(acac)(CH3)2", "formula": "AlC7H13O2", "abbreviations": {"acac": "acetylacetonate, C5H7O2"}, "face": "Co(0001)", "about": "Part of a network of reactions for the thermal atomic layer deposition of Co on itself. The slab was cut from the crystal at rev-vdW-DF2's lattice (a = 2.478, c = 4.003 Å), and is 6.0 Å thick, with its lowest 50% of atoms held. It's a magnet in rev-vdW-DF2, with up to 1.7 μB on an atom, and the learned potentials that proposed its structures take no spin. In rev-vdW-DF2's tests of this slab with Cl, CO and an adatom, a finer k-mesh than the energies' moved an energy of adsorption by up to 0.02 eV (1.2%), a wider cell (where the site was the same) by 0.01 eV (0.7%), and more held layers by 0.02 eV (0.9%), where the percentages are of those energies' mean size. r²SCAN+rVV10 makes the clean slab a stronger magnet than rev-vdW-DF2 does (1.80 μB an atom against 1.67), and can stand apart on it: counted from CH₄ and H₂, it puts a C atom 0.67 eV higher, against at most 0.13 on the pure metals without spin.", "method": "Plane-wave PAW DFT. rev-vdW-DF2 made the structures and vibrations, from starts that learned potentials proposed, and r²SCAN+rVV10, optB88-vdW and RPBE are single points on those structures. optB88-vdW is close kin to rev-vdW-DF2, so their agreement shows little, and RPBE has no dispersion, so it binds large fragments too weakly. A star marks what is adsorbed. Each fragment is alone in its cell on a clean face, where a film that grows is crowded and rough. Energies are electronic, with no zero-point energy unless they say so. The slab is Co100, with its lowest 50 atoms held, in a cell of 1.33 nm² by 25 Å, with a dipole correction. Its k-mesh is 2×2 shifted for structures and 2×2 shifted for energies, which are extrapolated from a Gaussian smearing of 0.2 eV. Each energy had a search for lower electronic states. rev-vdW-DF2's also tested for a magnet, and the other methods have spin only where it found one. Free molecules and solids were relaxed in rev-vdW-DF2 too, in cells and meshes of their own, and each method has one cutoff for them and the slab. Atoms count as bonded within 1.22 times the sum of their covalent radii plus 0.1 Å, and hollows of different stacking aren't told apart. Wavenumbers are with the slab held still, so by the reduced mass the stretch of a bond to one of its atoms is too low, by up to about half where that atom is much the lighter.", "search": "The learned potential PET-MAD relaxed 112 starts, which were made by docking it at random sites. It then tried 96 changes to the lowest. Another learned potential relaxed 144 more starts. DFT relaxed 5 of the proposed structures.", "known_errors": ["Against 9 binding energies of H, O and small molecules on Ru, Rh and Ir, derived from measurements, the mean absolute error was 0.33 eV (29% of the mean size) in rev-vdW-DF2, 0.49 (43%) in r²SCAN+rVV10, 0.33 (29%) in optB88-vdW and 0.29 (25%) in RPBE. In rev-vdW-DF2, all of them were too strong. RPBE's error is mostly that of NH₃ and two alkanes, which it binds too weakly or not at all. In rev-vdW-DF2, 7 differences between them of over 0.2 eV (0.61 on average) were 25% off, and 100% had the right sign. So rev-vdW-DF2 missed our pass mark (0.2 eV and 25%, with differences under 50% off and 85% right in sign). Trends between faces are barely tested. No measured case had a halogen, a precursor or a large ligand, or was on Mo or a compound.", "In all 26 whole reactions that were checked against tabulated enthalpies (of metal halides, carbonyls and RuO₄), all four methods put the way from the gaseous precursor to the film too far uphill, by a mean 1.6 to 1.9 eV a molecule (47% to 57% of the mean size). Their spread doesn't show this error, and how it's shared among the steps is unknown.", "A random 75 early fragments were searched again, about three times as hard and from another seed. In rev-vdW-DF2 that found a state over 0.1 eV lower (3% of a mean formation energy) in 6 of them, by at most 0.8 eV. The larger ones among them had had about 50 to 65 starts on PET-MAD, where later ones have 112."], "first_starts_that_became_something_else_on_PET-MAD": {"Al(acac)(CH3)* + CH3*": 70, "Al(CH3C(O)CC(CH3)O)(CH3)* + CH3* + H*": 5, "Al(acac)(CH2)(CH3)* + H*": 4, "Al(CH3C(O)CC(CH3)O)(CH3)2* + H*": 1, "others": 2}, "adsorption_energy_eV": {"reaction": "Al(acac)(CH3)2(g) → Al(acac)(CH3)2*", "rev-vdW-DF2": -1.28, "r²SCAN+rVV10": -1.51, "optB88-vdW": -1.28, "RPBE": 1.32, "range": "2.83 eV, 210% of their mean size (0.23 eV without RPBE)", "signs": "differ, but only by RPBE's"}, "formation_energy_eV": {"reaction": "Al(solid) + 7 CH4(g) + 2 H2O(g) → Al(acac)(CH3)2* + 9.5 H2(g)", "rev-vdW-DF2": 3.4, "r²SCAN+rVV10": 3.86, "optB88-vdW": 3.03, "RPBE": 7.11, "range": "4.08 eV, 94% of their mean size (0.83 eV without RPBE)", "signs": "agree"}, "desorption": {"about": "Whole, by detailed balance with an ideal gas, assuming that every collision sticks with no barrier, on 15 sites a nm². It may react sooner. The adsorbate's atoms vibrate harmonically on a rigid slab, with imaginary modes and those under 50 cm⁻¹ raised to that, which understates the entropy of what is loosely bound.", "°C": [200, 300, 400], "rev-vdW-DF2_zero_point_change_on_adsorbing_eV": -0.06, "free_energy_of_adsorption_at_10_Pa_eV": {"rev-vdW-DF2": [0.26, 0.59, 0.92], "r²SCAN+rVV10": [0.02, 0.35, 0.68], "optB88-vdW": [0.25, 0.58, 0.91]}, "log10_rate_constant_per_s": {"rev-vdW-DF2": [6.6, 8.9, 10.6], "r²SCAN+rVV10": [4.0, 6.9, 8.8], "optB88-vdW": [6.5, 8.9, 10.6], "range": [2.6, 2.0, 1.8]}, "unbound_at_this_structure_or_too_weakly_bound_for_a_rate_in": ["RPBE"]}, "in_rev-vdW-DF2": {"bonded": "C to 1 Co (×3); O to 1 Co (×2)", "bonds_to_the_slab_Å": {"C14–Co(s)": [2.03], "O15–Co(s)": [2.06], "C16–Co(s)": [2.15], "C18–Co(s)": [2.0], "O23–Co(s)": [2.06]}, "own_bonds_Å": {"Al1–C2": 1.97, "Al1–C6": 1.97, "C10–C14": 1.51, "Al1–O15": 1.86, "C14–O15": 1.41, "C14–C16": 1.46, "C16–C18": 1.47, "C18–C19": 1.51, "Al1–O23": 1.85, "C18–O23": 1.4}, "bader_charge_e": -0.81, "bader_charges_e": {"Al1": 2.39, "C2": -0.69, "C6": -0.72, "C10": 0.03, "C14": 0.38, "O15": -1.25, "C16": -0.17, "C18": 0.39, "C19": 0.02, "O23": -1.25}, "work_function_eV": {"clean": 5.22, "with_it": 4.64}, "d_band_centre_of_the_bonded_atoms_when_clean_eV": -1.39, "moment_of_the_cell_μB": {"clean": 165.6, "with_it": 164.07}, "largest_move_of_a_slab_atom_Å": 0.13, "wavenumbers_cm-1": "55 70 79 102 111 117 135 150 166 184 199 217 230 239 255 265 281 295 360 390 401 482 489 534 550 552 591 595 654 657 681 683 777 804 876 929 975 994 1004 1041 1139 1183 1188 1194 1210 1315 1343 1345 1351 1378 1391 1408 1409 1411 1423 1424 2672 2887 2911 2920 2924 2940 2979 2979 2989 2990 2991 3005 3017", "poses_and_their_eV_above_it_on_the_structures_mesh": [["C to 1 Co (×3); O to 1 Co (×2)", 0.0], ["C to 1 Co (×3); O to 1 Co (×2)", 0.02], ["Al to 3 Co; C to 1 Co (×2); O to 2 Co; C to 2 Co; O to 1 Co", 0.31]], "structure_Å": "Al1 0.00 0.00 2.99; C2 0.53 -0.48 4.83; H3 1.43 -1.11 4.89; H4 -0.28 -1.01 5.36; H5 0.73 0.43 5.42; C6 -1.54 1.22 2.83; H7 -2.46 0.70 3.14; H8 -1.81 1.76 1.89; H9 -1.36 2.05 3.55; C10 0.68 -3.60 2.95; H11 -0.25 -4.12 2.69; H12 0.60 -3.22 3.98; H13 1.51 -4.33 2.90; C14 0.92 -2.44 2.01; O15 -0.16 -1.54 1.96; C16 2.24 -1.82 1.98; H17 3.05 -2.44 2.37; C18 2.53 -0.38 1.99; C19 3.75 0.07 2.77; H20 3.49 0.13 3.84; H21 4.60 -0.62 2.65; H22 4.07 1.08 2.45; O23 1.50 0.56 2.08; Co(s) 1.33 -3.04 0.11; Co(s) -0.02 -0.96 -0.01; Co(s) 2.65 -0.93 0.07; Co(s) 1.33 1.20 0.13"}, "doubts": ["Some of these results are doubtful; see the notes after them."], "notes_on_the_results": {"doubts": ["In DFT 1 of its 5 starts didn't stay whole, and the lowest of those became Al(acac)(CH3)* + CH3*, so this minimum may be a high and short-lived one, whose energy is no guide to how strongly the face binds it."]}, "run_times": ["a search for a fragment's poses with the learned potential PET-MAD (123 atoms): 2,036 s on 16 vCPUs (AMD EPYC).", "relaxations with a learned potential, and not DFT (123 atoms): 37 s on one shared H100.", "rev-vdW-DF2 relaxation of a slab, 6 runs (100 to 123 atoms): 225 to 2,182 s each on 16 vCPUs (AMD EPYC, Intel Xeon).", "rev-vdW-DF2 single point on a slab, with a search for lower electronic states, 3 runs (100 to 123 atoms): 389 to 685 s each on 16 vCPUs (AMD EPYC, Intel Xeon).", "r²SCAN+rVV10 single point on a slab, with a search for lower electronic states, 2 runs (100 to 123 atoms): 752 to 836 s each on 16 vCPUs (AMD EPYC, Intel Xeon).", "optB88-vdW single point on a slab, with a search for lower electronic states, 2 runs (100 to 123 atoms): 289 to 475 s each on 16 vCPUs (AMD EPYC).", "RPBE single point on a slab, with a search for lower electronic states, 2 runs (100 to 123 atoms): 297 to 484 s each on 16 vCPUs (AMD EPYC, Intel Xeon).", "rev-vdW-DF2 force constants of an adsorbate by finite differences in the DFT code, 4 runs (123 atoms): 2,198 to 4,843 s each on 16 vCPUs (AMD EPYC, Intel Xeon)."]}